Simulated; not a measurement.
{"formula": "AlPS4", "space_group": "I222", "property": "Raman spectrum", "method": {"name": "harmonic modes at Γ, from force constants by displacements in r²SCAN+rVV10, and Born charges and Raman tensors by perturbation theory in r²SCAN, with Placzek's formula for a powder's areas at 532 nm and 300 K, off resonance", "program": "The DFT code, with our own scripts for the modes, their symmetries and their areas", "known_error": "In our tests on 40 insulators, half of 110 measured Raman lines were met within 1.4%, and nine in ten within 7%; the line of largest area was the one that is measured strongest in 8 of 10 crystals (whose spectra we took from memory), and no efficiency was set against a measured one."}, "notes": ["Strongest means of largest area. Widths aren't calculated, and a narrow line may stand taller.", "Only a few kinds of bond are examined in naming a mode's motion, so it may also stretch others.", "Stability away from Γ wasn't calculated.", "The remaining notes are on the crystal's structure and ground state.", "The gap in r²SCAN+rVV10 is typically 20 to 30% too narrow, by our tests."], "caution": "Some of these results are doubtful; see the notes after them.", "values": {"lines_allowed_by_symmetry": 15, "strongest_line_cm-1": 427, "strongest_line_percent_of_area": 53, "strongest_line_efficiency_1e-9_per_cm_per_sr": 860, "total_efficiency_1e-9_per_cm_per_sr": 1600, "lines": [{"frequency_cm-1": 73, "symmetry": "B3", "area_percent_of_strongest": "<1", "kinetic_energy_and_motion": "S 100%"}, {"frequency_cm-1": 130, "symmetry": "B2", "area_percent_of_strongest": 3, "kinetic_energy_and_motion": "S 67%, Al 30%"}, {"frequency_cm-1": 136, "symmetry": "B1", "area_percent_of_strongest": 2, "kinetic_energy_and_motion": "S 65%, Al 32%"}, {"frequency_cm-1": 145, "symmetry": "A", "area_percent_of_strongest": 31, "kinetic_energy_and_motion": "S 100%"}, {"frequency_cm-1": 214, "symmetry": "B2", "area_percent_of_strongest": 12, "kinetic_energy_and_motion": "S 73%, P 23%"}, {"frequency_cm-1": 224, "symmetry": "B1", "area_percent_of_strongest": 7, "kinetic_energy_and_motion": "S 72%, P 23%"}, {"frequency_cm-1": 334, "symmetry": "B3", "area_percent_of_strongest": 14, "kinetic_energy_and_motion": "S 70%, Al 17%"}, {"frequency_cm-1": 348, "symmetry": "A", "area_percent_of_strongest": 4, "kinetic_energy_and_motion": "S 100%"}, {"frequency_cm-1": 387, "symmetry": "B1", "area_percent_of_strongest": 4, "kinetic_energy_and_motion": "S 53%, Al 41%"}, {"frequency_cm-1": 393, "symmetry": "B2", "area_percent_of_strongest": 5, "kinetic_energy_and_motion": "S 50%, Al 43%"}, {"frequency_cm-1": 427, "symmetry": "A", "area_percent_of_strongest": 100, "kinetic_energy_and_motion": "S 100%"}, {"frequency_cm-1": 446, "symmetry": "B3", "area_percent_of_strongest": "<1", "kinetic_energy_and_motion": "Al 46%, S 31%, P 23%"}, {"frequency_cm-1": 564, "symmetry": "B1", "area_percent_of_strongest": "<1", "kinetic_energy_and_motion": "P 51%, S 41%; stretches P–S"}, {"frequency_cm-1": 570, "symmetry": "B2", "area_percent_of_strongest": 2, "kinetic_energy_and_motion": "P 51%, S 41%; stretches P–S"}, {"frequency_cm-1": 590, "symmetry": "B3", "area_percent_of_strongest": 4, "kinetic_energy_and_motion": "P 46%, S 30%, Al 23%; stretches P–S"}], "optical_modes_by_where_symmetry_allows_them": {"Raman": "3A", "Raman and infrared": "4B1 + 4B2 + 4B3"}, "mean_electronic_permittivity": 4.0}, "structure": {"cell": {"a": 5.652, "b": 5.681, "c": 9.124}, "sites": [["Al", "2a", 0, 0, 0], ["P", "2b", 0.5, 0, 0], ["S", "8k", 0.2233, 0.2941, 0.3765]], "relaxed_in": "r²SCAN+rVV10", "starting_structure": "a calculated one from the Materials Project"}, "ground_state": {"method": "r²SCAN+rVV10", "program": "dft", "energy_above_hull_meV_per_atom": 10, "magnetic_order": "none"}, "notes_on_the_results": {"notes": ["In the vibration at 427 cm⁻¹, with the largest move of an atom taken as 0.1 Å, the first-order changes of length include +0.09 Å for P–S (2.06 Å long) and +0.05 Å for Al–S (2.26 Å long).", "With a least direct gap of only 2.95 eV in r²SCAN+rVV10, the Raman strengths are rough, and in our test a gap of 1.2 eV gave ZnO the wrong strongest line. They grow fast as a gap narrows, so any error in the gap shows in them, and a laser of 2.33 eV that is near the real gap, or above it, gives other strengths, by resonance.", "Polar modes are given at their transverse frequencies, with only the Raman area that is scattered within about 15 cm⁻¹ of those. Their longitudinal and oblique waves scatter at other frequencies, up to 600 cm⁻¹, and are left out of the lines, the total and the shares.", "The remaining notes are on the crystal's structure and ground state.", "The crystal lies 10 meV per atom above another structure of this formula, one built by analogy with a form of GaPS₄, in space group P2_1/c."]}, "run_times": {"this_property": ["r²SCAN+rVV10 finite-difference Γ-point phonons with their ground state (6 atoms, 5×5×5 k-mesh): 33 s on 16 vCPUs (AMD EPYC).", "r²SCAN DFPT permittivity and Born charges with their ground state (6 atoms, 5×5×5 k-mesh, further k-points of its own for the field's response): 6 s on 16 vCPUs (AMD EPYC).", "r²SCAN DFPT Raman tensors and χ⁽²⁾ with their ground state (6 atoms, 4×4×4 k-mesh, further k-points of its own for the field's response): 16 s on 16 vCPUs (AMD EPYC).", "Together these used 15 vCPU-minutes."]}}